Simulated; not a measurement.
{"formula": "SrV7O12", "space_group": "C2/m", "property": "magnetic ground state among collinear orders", "method": {"name": "r²SCAN+U (U = 1 eV on V)", "program": "dft", "known_error": "On oxides and halides with a U in our tests, it told rightly whether a magnet has a net moment or is an antiferromagnet in 158 of 184, missed measured ordered moments by 0.3 μB on average, and gave an order to 10 of 11 that really have none. Its competing phases and elements may have used one too. Put on one zero, their energies agreed within 0.13 meV per atom in nine of ten, but about one magnetic run in fifty ended in another state."}, "notes": ["The moments are spins alone, and a site's is that within a sphere whose radius is about 0.4 of its atom's shortest bond.", "A label such as V3 counts that element's sites, in the structure's order.", "The polarisation is averaged over about 0.1 eV.", "With a U, an order of the d orbitals can distort a crystal far more than it really does."], "caution": "Some of these results are doubtful; see the notes after them.", "structure": {"cell": {"a": 10.556, "b": 7.486, "c": 7.453, "beta": 134.84}, "sites": [["Sr", "2a", 0, 0, 0], ["V", "2b", 0, 0.5, 0], ["V", "2c", 0, 0, 0.5], ["V", "2d", 0, 0.5, 0.5], ["V", "4e", 0.25, 0.25, 0], ["V", "4f", 0.25, 0.25, 0.5], ["O", "4i", 0.1804, 0, 0.4893], ["O", "4i", 0.1872, 0, 0.8748], ["O", "8j", 0.0079, 0.3111, 0.191], ["O", "8j", 0.1895, 0.3171, 0.6917]], "relaxed_in": "r²SCAN+U (U = 1 eV on V)", "starting_structure": "a guess, made by putting other elements into another crystal's structure, and relaxing or resizing it with learned potentials"}, "values": {"magnetic_order": "ferromagnetic", "kind_of_order_is_decided_in_this_method": true, "net_moment_μB_per_formula_unit": 13.0, "magnetisation_T": 0.73, "site_moments_μB": {"V3": 1.62, "V2": 1.63, "V1": 1.61, "V5": 1.28, "V4": 1.46, "O2": -0.03}, "spin_polarisation_at_fermi_level_percent": 100, "whole_band_gap_of_the_insulating_spin_eV": 3.9, "list_of_orders": [{"order": "parallel spins", "energy_meV_per_magnetic_atom": 0}, {"order": "spins opposed in none of the V3–V5 pairs at 3.24 Å, none of the V2–V5 pairs at 3.24 Å, all of the V1–V4 pairs at 3.24 Å, none of the V3–V4 pairs at 3.24 Å, none of the V4–V5 pairs at 3.73 Å, none of the V5–V5 pairs at 3.74 Å and none of the V4–V5 pairs at 3.74 Å", "energy_meV_per_magnetic_atom": 10.7}, {"order": "spins opposed in none of the V3–V5 pairs at 3.24 Å, all of the V2–V5 pairs at 3.24 Å, none of the V1–V4 pairs at 3.24 Å, none of the V3–V4 pairs at 3.24 Å, none of the V4–V5 pairs at 3.73 Å, none of the V5–V5 pairs at 3.74 Å and none of the V4–V5 pairs at 3.74 Å", "energy_meV_per_magnetic_atom": 12.5}, {"order": "spins opposed in half of the V3–V5 pairs at 3.24 Å, half of the V2–V5 pairs at 3.24 Å, half of the V1–V4 pairs at 3.24 Å, half of the V3–V4 pairs at 3.24 Å, all of the V4–V5 pairs at 3.73 Å, all of the V5–V5 pairs at 3.74 Å and all of the V4–V5 pairs at 3.74 Å", "energy_meV_per_magnetic_atom": 53}]}, "ground_state": {"method": "r²SCAN+U", "program": "dft", "energy_above_hull_meV_per_atom": 107}, "notes_on_the_results": {"notes": ["By their coarse meshes of k-points, the list's energies can be several meV off.", "The crystal's relaxation began in space group Im-3 with 20 atoms in the primitive cell, and didn't keep that symmetry.", "The pairs that O bridges at over 140° are V–O–V at 3.73 Å (140°) and 3.74 Å (140 to 141°).", "This is the lowest state found from 41 collinear starts. The list's distances and energies, per V, are from rougher runs with fewer k-points, on the structure relaxed from parallel spins. With the two compared states relaxed and with the full k-points, the best other state lies 9.9 meV per V higher. The list leaves out further states, from +13.1 up.", "The electrons with a U may settle in several states, and this is the lowest that a search found in this cell. The orbitals with a U have less symmetry than the starting structure, and the atoms were free to follow. A run that starts from free atoms' orbitals, with high parallel spins, ends instead in another metallic state. Before DFT's relaxation, which may have begun from a structure that a learned potential had relaxed, that lies 24 meV per atom above the lowest state that a search of the orbitals finds.", "It is a half-metal, with its gap in the minority spin.", "The crystal comes out as a metal with its U, which suits insulators: a U favours moments, and an order of charges or orbitals that would open a gap can be missed."]}}